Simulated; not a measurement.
{"formula": "LiBaCeS3", "space_group": "Cmcm", "property": "magnetic ground state among collinear orders", "method": {"name": "r²SCAN+rVV10", "program": "dft", "known_error": "On compounds of Ce, Yb and the actinides in our tests, it told rightly whether a magnet has a net moment or is an antiferromagnet in 29 of 41, and gave moments to 30 of 43 that have no magnetic order. Its competing phases and elements may have used any of our builds. Put on one zero, their energies agreed within 0.13 meV per atom in nine of ten, but about one magnetic run in fifty ended in another state."}, "notes": ["The moments are spins alone, and a site's is that within a sphere whose radius is about 0.4 of its atom's shortest bond.", "r²SCAN leaves the 4f electron of trivalent Ce at the Fermi level, which can make an insulator a metal. A partly filled 4f shell has several states in r²SCAN, and a calculation can end in one that is up to 0.1 eV per atom above the lowest.", "Beside the open 4f shell of trivalent Ce, Eu or Yb, the gap in r²SCAN+rVV10 usually opens at the 4f levels, and was 4 to 8 times too narrow in our tests on five oxides.", "The moment on Ce is the spin alone, without the orbital moment, which opposes the spin and is usually larger."], "caution": "Some of these results are doubtful; see the notes after them.", "structure": {"cell": {"a": 4.199, "b": 13.436, "c": 10.672}, "sites": [["Li", "4c", 0, 0.4712, 0.25], ["Ba", "4c", 0, 0.7462, 0.25], ["Ce", "4a", 0, 0, 0], ["S", "4c", 0, 0.0693, 0.25], ["S", "8f", 0, 0.3663, 0.0689]], "relaxed_in": "r²SCAN+rVV10", "starting_structure": "a calculated one from the Open Quantum Materials Database"}, "values": {"magnetic_order": "antiferromagnetic", "kind_of_order_is_decided_in_this_method": false, "net_moment_μB_per_formula_unit": 0.0, "site_moments_μB": {"Ce": [0.99, -0.99]}, "list_of_orders": [{"order": "spins opposed in all of the Ce–Ce pairs at 4.20 Å, all at 5.34 Å and half at 7.04 Å", "energy_meV_per_magnetic_atom": -0.7}, {"order": "the ground state's order (spins opposed in none of the Ce–Ce pairs at 4.20 Å, all at 5.34 Å and none at 7.04 Å)", "energy_meV_per_magnetic_atom": -0.5}, {"order": "spins opposed in none of the Ce–Ce pairs at 4.20 Å, all at 5.34 Å and all at 7.04 Å", "energy_meV_per_magnetic_atom": -0.5}, {"order": "spins opposed in all of the Ce–Ce pairs at 4.20 Å, half at 5.34 Å and half at 7.04 Å", "energy_meV_per_magnetic_atom": -0.5}, {"order": "parallel spins", "energy_meV_per_magnetic_atom": 0}]}, "ground_state": {"method": "r²SCAN+rVV10", "program": "dft", "energy_above_hull_meV_per_atom": 0}, "notes_on_the_results": {"notes": ["By their coarse meshes of k-points, the list's energies can be several meV off.", "The lowest orders that were compared lie within 1 meV per magnetic atom of each other, so in this method the crystal would order only below about 10 K, if at all, unless other pairs of spins couple more strongly.", "The magnetic order is undecided, since the lowest states are too close to rank with confidence. One of them has a net moment of 1.0 μB per formula unit, and the values are for another. Spins are parallel out to 4.20 Å, and opposed in all of the Ce–Ce pairs at 5.34 Å and in all at 6.79 Å. The spins form alternating (001) layers, 5.3 Å apart. The pairs that S bridges at over 140° are Ce–S–Ce at 5.34 Å (142°), all opposed.", "This is the lowest state found from ten collinear starts. The list's distances and energies, per Ce, are from rougher runs with fewer k-points, on the structure relaxed from parallel spins. With the full k-points, and relaxed only where that promised a gain, this state lies 0.4 meV per Ce below parallel spins. Relaxing this order promised next to no gain, so its structure is the one to which the parallel start relaxed. The order that is lowest in the list has no final run to set against this one, so the pattern of the opposed spins is in doubt. The gap depends on the order: in r²SCAN+rVV10 and on the same k-points, another state, with a net moment of 1.0 μB per formula unit, has a gap that is 0.06 eV narrower. The list leaves out further states, from −0.3 up."]}}